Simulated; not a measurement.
{"what": "the Si 2p and O 1s XPS lines at a defect", "defect": "a dangling bond on Si, backed by three C", "place": "0.4 Å into the 4H-SiC from interface 2, 4H-SiC(1-100) under SiO₂", "stack": "SiO₂ on 4H-SiC(1-100)", "series": ["XPS lines: the dangling bonds of one stack, in a stack of SiO₂ on 4H-SiC(1-100)"], "model": "The clean cell has 265 atoms and is 12.3 × 10.1 Å in the plane. It repeats 13 Å of 4H-SiC and 12 Å of amorphous SiO₂, with no vacuum. In the plane the 4H-SiC has r²SCAN's lattice constant (a = 3.078 Å). The film is one small, fully bonded network of about 2.2 g/cm³, which stands in for the glass. Interface 1 has seven Si–O, four C–Si and three C–O bonds to the film. Interface 2 has seven Si–O, five C–Si and two C–O bonds to the film. The cell is one of 48 networks that were annealed by switching bonds under a model of springs, with four H atoms on chosen sorts of site. The learned potential PET-MAD relaxed the lowest, and r²SCAN chose among eight for a low energy, a clean gap, a small field in the channel and a usual density. The cell was aged until 47 anneals and pushes with PET-MAD proposed nothing that r²SCAN put 0.01 eV lower. r²SCAN then relaxed its atoms and its period. A real interface has many local structures, and this is only one.", "method": "XPS binding energies by ΔSCF in VASP 6.6.1, with plane waves to 420 eV and PAW potentials, in the screened hybrid HSE06, the meta-GGA r²SCAN and the GGA PBEsol, each self-consistent. A binding energy is the total energy with one core electron taken from one atom, less the ground state's, with the atoms held. The valence electrons relax about the hole. The hole is spherical and has no spin, and the other core electrons are frozen, so there are no multiplets, spin–orbit splittings, satellites or widths. The structures were relaxed beforehand in our DFT code's HSE06. The runs have the one k-point (¼, ¼, ¼). The electron leaves the cell, and the hole's periodic images are removed by this study's own solution of Komsa and Pasquarello's model, with the layers' calculated optical permittivities. That leaves a lone hole at its nearest interface, with the thick layer on each side going on for ever, and with any layer of under 8.5 Å between them as it is. No layer has free carriers. The defect has the lowest form that a search found near its site, from starts that were built by rule or proposed by learned potentials. It's named as it was built, and its bonds show what it became. Only a few of the added and near atoms have a hole. Most near ones were picked for a bond to an added atom or for the largest change of their potential in our DFT code, so they aren't typical. Each charge has the spin that a search for lower electronic states found in our DFT code, and keeps it with the hole. Of the charges that stayed at the defect, those given are up to three that HSE06 has lowest as the Fermi level crosses the gap of 4H-SiC, with the one at its top, and the neutral one of a bare O vacancy. None under −4 was tried, and those over +4 only for some impurities and added protons. The defect's own images are removed by that model too, with static permittivities, and its cell is lined up with the clean stack at the far atoms. The PAW files are C, H, O and Si_GW. VASP's warning from BRMIX comes once, as a charged cell's run starts from neutral atoms' densities, and is harmless there. Where mixing didn't settle, a run went on by direct minimisation, and any error from FEXCP is that first try's.", "known_errors": "Against measurements, this study's HSE06 values (r²SCAN's at metals) were off on average by 0.32 eV (28.4%) in 55 shifts of atoms at interfaces or defects (with the right sign in 50 of the 51 of 0.3 eV or more), 0.33 eV (12.1%) in 16 shifts between layers (with the right sign in 16 of the 16 of 0.3 eV or more) and 0.42 eV (42% of a typical shift of 1 eV) in 38 lines counted from another element's or from a metal's Fermi level. Our marks are 25% with nine right signs in ten for each of the first two groups, and 0.5 eV for the third. By those, the first misses. Without GeO₂'s values, whose miss led us to change Ge's PAW file, the first group was 0.29 eV (26.6%) off, and the first misses. 49 more measured values have no calculated one. A measured peak's assignment to a bonding is itself often inferred, and some were measured on another shell, as Ga's and Ge's 3d. Of the shifts in the first two groups, Si's 36 were 0.20 eV (10.8%) off; O's 12 were 0.50 eV (32.1%) off. As a test of the frozen core, HSE06's shifts between gas molecules were set against all-electron ΔSCF in PySCF: Si 2p was, on average over 5 shifts, 0.26 eV (12%) too large; O 1s was, on average over 15 shifts, 0.02 eV (1%) off. In r²SCAN, a cell of twice the area moved six shifts in three clean stacks by up to 0.04 eV (4% of a shift of 1 eV), and a 4 × 4 mesh of k-points by up to 0.01. A shift between two layers includes this model's interface dipole. Its error can only be judged from the band offsets, which have the functional's own error too. Over this study's defects the size checks average 0.02, 0.03 and 0.07 eV at charges 0, ±1 and ±2 (about 9, 3 and 6% of the initial-state changes), though far-reaching forms have none. At ±3 and ±4, where few have one, the correction for the defect's images averages 0.4 eV (25%). No higher charge has one, so those are the least sure. ", "notes": ["An unpaired electron splits the lines of the atoms that it lies on, and the values are of the mean.", "No value is given where the hole pulls an empty level under the filled ones, and draws electrons into it, which sudden photoemission need not do. That is so in r²SCAN and PBEsol for Si7 in charge 0."], "conventions": "A shift is positive where the binding energy is higher, and counts from a layer's mean line in the clean stack: Si 2p from that of the 4H-SiC and O 1s from that of the amorphous SiO₂. A mean line is that of the layer's regular inner atoms, with their mean initial state and the mean screening of up to three of them. A shift's initial-state part is that of the core's Kohn–Sham level in the ground state, and its final-state part is the rest, which comes from how the hole is screened. Each binding energy is calculated as a difference from the same line in a gas, and put on an absolute scale by the measured Si 2p at 107.3 eV in SiH₄ (as given in Ozaki, arXiv:1607.05544, 2016) and O 1s at 539.9 eV in H₂O (as given in Huang, J. Chem. Theory Comput., 20, 7990, 2024). A shift uses no measured value. The valence edge of 4H-SiC is its bulk's, at the layer's middle in the clean stack, in each functional's own bands, and a crystal's includes spin–orbit coupling. Its distance from this cell's last filled level is our DFT code's, with r²SCAN's for PBEsol. A measurement from the Fermi level is higher by that level's height over the edge. An IAO charge is an atom's charge in our DFT code's intrinsic atomic orbitals, in HSE06, without the hole. Atoms keep their numbers in the clean stack. A depth counts from the plane that divides two layers, which an interface's own atoms can lie on either side of. Both interfaces are 4H-SiC(1-100) under SiO₂. Added atoms follow the last. A change is an atom's binding energy with the defect, less its own in the clean stack. Places in Å count from the defect's centre, with z across the layers. A size check is what a cell of twice the area, relaxed again, would add to a line's initial-state part, going by the potential at that atom in our DFT code's HSE06. The values don't include it.", "mean_lines_of_the_clean_stack": [{"line": "Si 2p", "layer": "4H-SiC", "inner_atoms": 40, "of_which_a_hole_counts_in_the_mean": 1, "shift_eV": "the zero", "Si 2p binding energy from the valence edge of 4H-SiC, eV": {"HSE06": 99.23, "r²SCAN": 99.6, "PBEsol": 99.8}, "standard_deviation_of_their_initial_state_shifts_in_PBEsol_eV": 0.05, "slope_of_the_layer's_initial_state_shifts_along_z_in_PBEsol_eV_per_nm": 0.02, "part of the line that is screening by the other layers, in the continuum model, eV": 0.04}, {"line": "Si 2p", "layer": "amorphous SiO₂", "inner_atoms": 17, "of_which_a_hole_counts_in_the_mean": 3, "shift_eV": {"HSE06": 2.61, "r²SCAN": 2.68, "PBEsol": 2.49}, "Si 2p binding energy from the valence edge of 4H-SiC, eV": {"HSE06": 101.84, "r²SCAN": 102.28, "PBEsol": 102.3}, "standard_deviation_of_their_initial_state_shifts_in_PBEsol_eV": 0.27, "slope_of_the_layer's_initial_state_shifts_along_z_in_PBEsol_eV_per_nm": 0.3, "part of the line that is screening by the other layers, in the continuum model, eV": -0.21}, {"line": "O 1s", "layer": "amorphous SiO₂", "inner_atoms": 36, "of_which_a_hole_counts_in_the_mean": 3, "shift_eV": "the zero", "O 1s binding energy from the valence edge of 4H-SiC, eV": {"HSE06": 530.67, "r²SCAN": 531.18, "PBEsol": 531.44}, "standard_deviation_of_their_initial_state_shifts_in_PBEsol_eV": 0.18, "slope_of_the_layer's_initial_state_shifts_along_z_in_PBEsol_eV_per_nm": 0.3, "part of the line that is screening by the other layers, in the continuum model, eV": -0.16}], "the_same_atoms_in_the_clean_stack": [{"atom": "Si7", "place": "0.4 Å into the 4H-SiC from interface 2", "bonds_angstrom": {"H164": 1.472, "C10": 1.858, "C22": 1.875, "C8": 1.892}, "iao_charge": 0.9, "Si 2p shift, eV": {"HSE06": -0.3, "r²SCAN": -0.29, "PBEsol": -0.27}, "parts_of_PBEsol's_shift_eV": {"initial_state": -0.54, "final_state": 0.27}}, {"atom": "O252", "place": "1.0 Å into the amorphous SiO₂ from interface 2", "bonds_angstrom": {"C8": 1.437, "Si168": 1.623}, "bond_angles_degrees": [124], "iao_charge": -0.66, "O 1s shift, eV": {"HSE06": -0.48, "r²SCAN": -0.5, "PBEsol": -0.46}, "parts_of_PBEsol's_shift_eV": {"initial_state": 0.35, "final_state": -0.81}}, {"atom": "Si168", "place": "2.0 Å into the amorphous SiO₂ from interface 2", "bonds_angstrom": {"O262": 1.59, "O252": 1.623, "O241": 1.636, "O234": 1.646}, "iao_charge": 1.77, "Si 2p shift, eV": {"HSE06": 1.97, "r²SCAN": 2.02, "PBEsol": 1.86}, "parts_of_PBEsol's_shift_eV": {"initial_state": 0.75, "final_state": 1.11}}], "with_the_defect": [{"charge": "+1", "net_spin_moment_mu_B": 0, "Fermi levels at which our DFT code's HSE06 has it lowest of the charges that stayed at the defect, in eV over the valence edge of 4H-SiC where that layer comes nearest, in a gap of 3.13 eV": [0.0, 2.4], "place": "0.6 Å into the 4H-SiC from interface 2", "new_bonds_angstrom": {"Si7–O252": 1.76}, "atoms_with_a_hole": [{"atom": "Si7", "which": "0.0 Å from the defect's centre", "place": "0.6 Å into the 4H-SiC from interface 2", "bonds_angstrom": {"O252": 1.761, "C10": 1.809, "C8": 1.81, "C22": 1.813}, "iao_charge": 1.27, "Si 2p shift, eV": {"HSE06": 1.71, "r²SCAN": 1.65, "PBEsol": 1.54}, "parts_of_PBEsol's_shift_eV": {"initial_state": 1.37, "final_state": 0.17}, "change_eV": {"HSE06": 2.01, "r²SCAN": 1.93, "PBEsol": 1.81}, "parts_of_PBEsol's_change_eV": {"initial_state": 1.9, "final_state": -0.09}, "size_check_eV": 0.0}, {"atom": "O252", "which": "1.8 Å from the defect's centre", "place": "0.8 Å into the amorphous SiO₂ from interface 2", "bonds_angstrom": {"C8": 1.558, "Si168": 1.708, "Si7": 1.761}, "bond_angles_degrees": [66, 119, 137], "iao_charge": -0.6, "O 1s shift, eV": {"HSE06": 2.02, "r²SCAN": 1.93, "PBEsol": 1.86}, "parts_of_PBEsol's_shift_eV": {"initial_state": 3.16, "final_state": -1.3}, "change_eV": {"HSE06": 2.5, "r²SCAN": 2.43, "PBEsol": 2.32}, "parts_of_PBEsol's_change_eV": {"initial_state": 2.81, "final_state": -0.49}, "size_check_eV": 0.0}, {"atom": "Si168", "which": "3.2 Å from the defect's centre", "place": "2.0 Å into the amorphous SiO₂ from interface 2", "bonds_angstrom": {"O262": 1.575, "O241": 1.608, "O234": 1.635, "O252": 1.708}, "iao_charge": 1.8, "Si 2p shift, eV": {"HSE06": 3.24, "r²SCAN": 3.27, "PBEsol": 3.03}, "parts_of_PBEsol's_shift_eV": {"initial_state": 1.97, "final_state": 1.06}, "change_eV": {"HSE06": 1.27, "r²SCAN": 1.24, "PBEsol": 1.18}, "parts_of_PBEsol's_change_eV": {"initial_state": 1.22, "final_state": -0.04}, "size_check_eV": 0.02}], "near_atoms_angstrom": {"Si7": [0.0, 0.0, 0.0], "O252": [-0.03, 1.07, -1.4], "C10": [1.57, -0.72, 0.53], "C8": [0.03, 1.81, -0.03], "C22": [-1.58, -0.73, 0.52], "Si38": [-1.55, -0.03, 2.36], "Si33": [1.57, -0.04, 2.37], "Si23": [-1.54, 2.53, 0.65], "Si21": [-1.53, -2.59, 0.64], "Si11": [1.62, 2.54, 0.62], "Si1": [3.09, 0.04, -0.28], "Si9": [1.57, -2.62, 0.57], "Si4": [-3.12, -0.11, -0.4], "Si168": [-1.18, 1.56, -2.57], "C54": [0.01, -0.66, 3.22], "C40": [-1.52, 1.86, 2.38], "C35": [1.58, 1.86, 2.36]}, "PBEsol's initial-state changes of the near atoms' lines, with no hole, eV": {"Si7 2p": 1.9, "O252 1s": 2.81, "C10 1s": 0.97, "C8 1s": 0.86, "C22 1s": 0.9, "Si38 2p": 0.62, "Si33 2p": 0.66, "Si23 2p": 0.6, "Si21 2p": 0.52, "Si11 2p": 0.57, "Si1 2p": 0.52, "Si9 2p": 0.51, "Si4 2p": 0.57, "Si168 2p": 1.22, "C54 1s": 0.51, "C40 1s": 0.43, "C35 1s": 0.45}}, {"charge": "0", "net_spin_moment_mu_B": 1, "hirshfeld_spins_in_dft's_HSE06": {"Si7": 0.57}, "Fermi levels at which our DFT code's HSE06 has it lowest of the charges that stayed at the defect, in eV over the valence edge of 4H-SiC where that layer comes nearest, in a gap of 3.13 eV": [2.41, 2.87], "place": "0.4 Å into the 4H-SiC from interface 2", "atoms_with_a_hole": [{"atom": "Si7", "which": "0.0 Å from the defect's centre", "place": "0.4 Å into the 4H-SiC from interface 2", "bonds_angstrom": {"C10": 1.861, "C22": 1.871, "C8": 1.881}, "bond_angles_degrees": [110, 110, 116], "iao_charge": 0.78, "Si 2p shift, eV": {"HSE06": -0.3}, "change_eV": {"HSE06": -0.01}, "size_check_eV": 0.0}, {"atom": "O252", "which": "2.6 Å from the defect's centre", "place": "1.0 Å into the amorphous SiO₂ from interface 2", "bonds_angstrom": {"C8": 1.441, "Si168": 1.624}, "bond_angles_degrees": [122], "iao_charge": -0.66, "O 1s shift, eV": {"HSE06": -0.59, "r²SCAN": -0.62, "PBEsol": -0.6}, "parts_of_PBEsol's_shift_eV": {"initial_state": 0.33, "final_state": -0.93}, "change_eV": {"HSE06": -0.11, "r²SCAN": -0.12, "PBEsol": -0.14}, "parts_of_PBEsol's_change_eV": {"initial_state": -0.01, "final_state": -0.13}, "size_check_eV": 0.0}, {"atom": "Si168", "which": "3.3 Å from the defect's centre", "place": "2.0 Å into the amorphous SiO₂ from interface 2", "bonds_angstrom": {"O262": 1.591, "O252": 1.624, "O241": 1.637, "O234": 1.649}, "iao_charge": 1.77, "Si 2p shift, eV": {"HSE06": 1.95, "r²SCAN": 2.0, "PBEsol": 1.83}, "parts_of_PBEsol's_shift_eV": {"initial_state": 0.75, "final_state": 1.08}, "change_eV": {"HSE06": -0.02, "r²SCAN": -0.02, "PBEsol": -0.03}, "parts_of_PBEsol's_change_eV": {"initial_state": 0.01, "final_state": -0.04}, "size_check_eV": 0.0}], "near_atoms_angstrom": {"Si7": [0.0, 0.0, 0.0], "C10": [1.57, -0.64, 0.77], "C22": [-1.59, -0.63, 0.75], "C8": [0.02, 1.88, 0.0], "O252": [0.06, 2.19, -1.41], "Si38": [-1.55, 0.04, 2.53], "Si33": [1.55, 0.03, 2.55], "Si21": [-1.55, -2.48, 0.84], "Si1": [3.06, 0.12, -0.08], "Si9": [1.56, -2.53, 0.77], "Si23": [-1.52, 2.59, 0.82], "Si4": [-3.11, 0.0, -0.2], "Si11": [1.55, 2.59, 0.81], "Si168": [-1.21, 1.92, -2.38], "O241": [-1.34, 0.44, -3.06], "C54": [0.0, -0.58, 3.42], "C32": [0.01, -3.09, 1.68]}, "PBEsol's initial-state changes of the near atoms' lines, with no hole, eV": {"Si7 2p": 0.25, "C10 1s": 0.19, "C22 1s": 0.13, "C8 1s": 0.03, "O252 1s": -0.01, "Si38 2p": 0.02, "Si33 2p": 0.06, "Si21 2p": 0.02, "Si1 2p": 0.02, "Si9 2p": 0.02, "Si23 2p": 0.0, "Si4 2p": -0.01, "Si11 2p": -0.01, "Si168 2p": 0.01, "O241 1s": 0.05, "C54 1s": 0.01, "C32 1s": 0.01}}, {"charge": "−1", "net_spin_moment_mu_B": 0, "Fermi levels at which our DFT code's HSE06 has it lowest of the charges that stayed at the defect, in eV over the valence edge of 4H-SiC where that layer comes nearest, in a gap of 3.13 eV": [2.88, 3.13], "place": "0.2 Å into the 4H-SiC from interface 2", "atoms_with_a_hole": [{"atom": "Si7", "which": "0.0 Å from the defect's centre", "place": "0.2 Å into the 4H-SiC from interface 2", "bonds_angstrom": {"C8": 1.936, "C22": 1.957, "C10": 1.959}, "bond_angles_degrees": [102, 105, 107], "iao_charge": 0.33, "Si 2p shift, eV": {"HSE06": -2.39, "r²SCAN": -2.38, "PBEsol": -2.1}, "parts_of_PBEsol's_shift_eV": {"initial_state": -1.97, "final_state": -0.13}, "change_eV": {"HSE06": -2.09, "r²SCAN": -2.09, "PBEsol": -1.83}, "parts_of_PBEsol's_change_eV": {"initial_state": -1.43, "final_state": -0.4}, "size_check_eV": 0.01}, {"atom": "O252", "which": "2.6 Å from the defect's centre", "place": "1.0 Å into the amorphous SiO₂ from interface 2", "bonds_angstrom": {"C8": 1.45, "Si168": 1.633}, "bond_angles_degrees": [118], "iao_charge": -0.66, "O 1s shift, eV": {"HSE06": -1.65, "r²SCAN": -1.68, "PBEsol": -1.56}, "parts_of_PBEsol's_shift_eV": {"initial_state": -0.46, "final_state": -1.1}, "change_eV": {"HSE06": -1.17, "r²SCAN": -1.18, "PBEsol": -1.1}, "parts_of_PBEsol's_change_eV": {"initial_state": -0.81, "final_state": -0.29}, "size_check_eV": -0.01}, {"atom": "Si168", "which": "3.1 Å from the defect's centre", "place": "2.0 Å into the amorphous SiO₂ from interface 2", "bonds_angstrom": {"O262": 1.611, "O252": 1.633, "O241": 1.648, "O234": 1.661}, "iao_charge": 1.73, "Si 2p shift, eV": {"HSE06": 1.18, "r²SCAN": 1.2, "PBEsol": 1.09}, "parts_of_PBEsol's_shift_eV": {"initial_state": 0.22, "final_state": 0.87}, "change_eV": {"HSE06": -0.79, "r²SCAN": -0.82, "PBEsol": -0.77}, "parts_of_PBEsol's_change_eV": {"initial_state": -0.53, "final_state": -0.24}, "size_check_eV": -0.01}], "near_atoms_angstrom": {"Si7": [0.0, 0.0, 0.0], "C8": [0.05, 1.92, 0.24], "C22": [-1.57, -0.59, 1.01], "C10": [1.58, -0.59, 1.0], "O252": [0.08, 2.37, -1.13], "Si4": [-3.06, 0.02, 0.05], "Si21": [-1.53, -2.42, 1.08], "Si1": [3.06, 0.15, 0.16], "Si168": [-1.14, 1.91, -2.12], "Si9": [1.58, -2.46, 1.0], "Si38": [-1.52, 0.07, 2.75], "Si33": [1.56, 0.07, 2.76], "Si23": [-1.48, 2.61, 1.06], "Si11": [1.56, 2.62, 1.05], "O241": [-1.34, 0.51, -2.97], "O224": [-1.55, -3.08, -0.41], "O240": [3.19, -0.47, -1.34]}, "PBEsol's initial-state changes of the near atoms' lines, with no hole, eV": {"Si7 2p": -1.43, "C8 1s": -0.89, "C22 1s": -0.8, "C10 1s": -0.61, "O252 1s": -0.81, "Si4 2p": -0.58, "Si21 2p": -0.53, "Si1 2p": -0.51, "Si168 2p": -0.53, "Si9 2p": -0.5, "Si38 2p": -0.63, "Si33 2p": -0.54, "Si23 2p": -0.57, "Si11 2p": -0.58, "O241 1s": -0.7, "O224 1s": -0.5, "O240 1s": -0.46}}], "agreement_of_the_functionals_on_the_changes": {"margin": 0.1, "all methods": {"on_each_atom's_sign": {"agree": 7, "disagree": 0, "too_close_to_tell": 1}, "on_each_pair's_order": {"agree": 27, "disagree": 0, "too_close_to_tell": 1}}, "r²SCAN against HSE06": {"on_each_atom's_sign": {"agree": 7, "disagree": 0, "too_close_to_tell": 1}, "on_each_pair's_order": {"agree": 27, "disagree": 0, "too_close_to_tell": 1}, "mean_difference": -0.0287, "mean_absolute_difference_as_percent_of_the_mean_size": 2.3, "mean_absolute_difference_in_changes_between_atoms_as_percent_of_their_mean_size": 1.8}, "PBEsol against HSE06": {"on_each_atom's_sign": {"agree": 7, "disagree": 0, "too_close_to_tell": 1}, "on_each_pair's_order": {"agree": 27, "disagree": 0, "too_close_to_tell": 1}, "mean_difference": -0.02, "mean_absolute_difference_as_percent_of_the_mean_size": 8.6, "mean_absolute_difference_in_changes_between_atoms_as_percent_of_their_mean_size": 8.9}}, "median minutes for one hole on 32 CPUs, with each functional starting from the last one's orbitals": {"PBEsol": 2.6, "r²SCAN": 3.4, "HSE06": 17.1}, "run_times": ["single points of the ground state in VASP, in PBEsol, then r²SCAN, then HSE06, 4 runs (264 to 265 atoms): 1,986 to 5,791 s each on 32 vCPUs (AMD EPYC, Intel Xeon).", "single points with a core hole in VASP, in PBEsol, then r²SCAN, then HSE06, 19 runs (264 to 265 atoms): 992 to 4,333 s each on 32 vCPUs (AMD EPYC, Intel Xeon).", "single points with a core hole in VASP, in PBEsol, then r²SCAN (264 atoms): 1,602 s on 32 vCPUs (AMD EPYC)."]}